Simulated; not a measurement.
{"formula": "Fe8Al2Si", "space_group": "C2/m", "property": "pair of antisites", "of": {"defect": "Al and Fe on each other's sites", "charge": 0}, "method": {"name": "r²SCAN supercell, relaxed in a fixed cell", "program": "dft", "known_error": "It wasn't checked against measurement; in our tests larger cells changed it by up to 0.52 eV, and may change it by more where the two atoms aren't neighbours or leave their sites."}, "notes": ["Two nearby atoms of unlike elements, from among Al, Fe and Si, were exchanged in a ferromagnetic supercell of 88 atoms that repeats every 10.2 Å, and all atoms were relaxed in the fixed cell.", "An element's sites are numbered in the order in which the structure lists them.", "The remaining notes are on the crystal's structure and ground state.", "r²SCAN puts the magnetic metals Cr, Fe and Co too low in energy beside many of their compounds, so one that has been made can seem unstable, most of all where that element is among its competing phases.", "r²SCAN can give a metal moments that are too large, or that the real one lacks, and can choose the wrong order."], "structure": {"cell": {"a": 11.955, "b": 4.052, "c": 6.144, "beta": 117.67}, "sites": [["Fe", "4i", 0.0858, 0, 0.4488], ["Fe", "4i", 0.1803, 0, 0.8983], ["Fe", "4i", 0.3632, 0, 0.8289], ["Fe", "4i", 0.4638, 0, 0.2704], ["Al", "4i", 0.2807, 0, 0.3632], ["Si", "2a", 0, 0, 0]], "relaxed_in": "r²SCAN", "starting_structure": "a calculated one from the Alexandria database"}, "values": {"energy_to_exchange_two_nearby_atoms_eV": -0.12}, "ground_state": {"method": "r²SCAN", "program": "dft", "energy_above_hull_meV_per_atom": 41, "magnetic_order": "ferromagnetic"}, "notes_on_the_results": {"notes": ["The cheapest pair is Al–Fe4 (2.51 Å), whose exchange takes −0.12 eV. Since that is below zero, the crystal is lower with some atoms exchanged than in this order.", "The mean distance to the atoms that were nearest to each site goes from 2.59 to 2.58 Å with Fe on Al's site (9 Fe and 1 Al, which end at 2.43 to 2.96 Å) and from 2.48 to 2.51 Å with Al on Fe4's site (8 Fe). Those atoms are each site's nearest before the swap, and needn't be so afterwards.", "The exchanged atoms' moments: Fe +2.6 μB, against +2.7 on its own site. Each is counted in a sphere whose size follows the atom's shortest bond, so part of a change can come from that.", "A learned potential (PET-OMat) gave DFT its first guesses, and found no other low minimum by pushing the atoms around this pair, leaving aside any in which it goes back. Also relaxed: Al–Fe1 (2.50 Å), 0.13 eV higher; Al–Si (3.05 Å), 0.17 eV higher; Al–Fe2 (2.76 Å), 0.20 eV higher; Al–Fe2 (2.53 Å), 0.23 eV higher; Al–Fe4 (2.83 Å), 0.24 eV higher; Fe1–Si (2.46 Å), 0.35 eV higher; Al–Fe1 (2.62 Å), 0.37 eV higher; Al–Fe3 (2.56 Å), 0.38 eV higher; Fe4–Si (2.78 Å), 0.39 eV higher; Fe2–Si (2.51 Å), 0.47 eV higher; Fe3–Si (2.51 Å), 0.65 eV higher. Part of that comparison is only on the relaxation's coarser k-points."]}, "run_times": {"this_property": ["The learned potential PET-OMat, relaxations of a supercell with an antisite pair (88 atoms, 12 defect positions): 32 s on 16 vCPUs (AMD EPYC).", "r²SCAN relaxation in a fixed cell, 13 runs (88 atoms, 16 k-points, spin-polarised): from 1.9 min to 4.0 min (both of those: 5 steps) on 16 vCPUs (AMD EPYC), summing to 38 min.", "r²SCAN single point, 13 runs (spin-polarised): from 89 s (11 atoms, 1,152 k-points) to 11 min (88 atoms, 144 k-points) on 16 vCPUs (AMD EPYC), summing to 40 min.", "r²SCAN single point (11 atoms, 128 k-points, spin-polarised): 19 s on 4 vCPUs (AMD EPYC).", "r²SCAN single point (88 atoms, 144 k-points, spin-polarised): 6.3 min on 32 vCPUs (AMD EPYC).", "Together these used 24 vCPU-hours.", "Its runs, timed or not, include those on the perfect crystal."]}}